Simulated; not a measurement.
{"formula": "AcCuPuO6", "space_group": "C2", "property": "orbital make-up of the electronic states", "method": {"name": "r²SCAN+U (U = 3 eV on Cu), with Löwdin's projections of the states", "program": "our DFT code", "known_error": "In our tests on eleven compounds of Cr to Ni, VASP's U, which acts on other orbitals than our DFT code's, gave the d states 1 to 9 points more of the valence edge, in one made the lowest empty state another band's, and moved the d states' centre up by up to 0.4 eV and the anion's p down by up to 0.6 in the five where those were compared, while another choice of orbitals often changes a share by 10 to 60% of itself."}, "notes": ["Our DFT code projects the states on free atoms' orbitals, made orthogonal by Löwdin's method, and our own script averages over energy, so counts and shares are approximate.", "A shell's centre is the mean energy of the middle 80% of its filled states, over all its element's atoms, and its marks are the means around their 10% and 90% points. Its count includes its share of the bonds, so a formally empty shell has one too.", "What a shell has below the lowest energy that is counted, as in the 2s bands of N, O and F, is left out, so its count can be short.", "Energies are from the valence-band top, and states are counted down to −12 eV. A shell may have gaps between its marks, so its centre is a mean and needn't be a level. Weight in a distant band can pull a mark far out, and the centre too.", "The U lowers the filled states of the shell that it acts on and raises the empty ones, so these figures depend on its size.", "In reality the 5f states of Pu are much changed by spin–orbit coupling and by correlation, which are left out, so their figures are only a rough guide.", "The shares of the highest filled and the lowest empty state are means over any states that are degenerate with them. Those within 0.3 eV can differ, since a flatter band nearby can outweigh that state.", "The rest of the states lies in shells that aren't named, such as most elements' outer s, or in no orbital, as between the atoms. Most metals' empty p shells aren't projected on, so their neighbours' counts and shares take in part of that weight.", "The d shells of Ac and Pu are wide enough to take in part of the neighbours' states, so their weight in the filled states can be too high.", "The f shell of Ac is empty in the free atom, so its count is mixed in from other states, and its weight in the filled states depends much on the projection.", "The remaining notes are on the crystal's structure and ground state.", "A partly filled 5f shell has several states in r²SCAN, and a calculation can end in one that is up to 0.1 eV per atom above the lowest, with another gap and another ranking of the magnetic orders.", "r²SCAN puts the filled 5f levels of plutonium too high and the empty ones too low, so the real gap may be much wider than r²SCAN's, as it was by 1.5 to 2 eV in our tests of three dioxides.", "With spin–orbit coupling a gap in r²SCAN+U is usually too narrow, so it needn't be nearer the real one than the gap without.", "r²SCAN+U can choose the wrong magnetic order, or give one to a crystal that really has none."], "caution": "The crystal's structure or ground state is in some doubt; see the notes after the results.", "values": {"filled_shells": {"Cu 3d": {"electrons_per_atom": 9.2, "centre_eV": -3.25, "lower_mark_eV": -5.0, "upper_mark_eV": -1.0}, "Ac 6d": {"electrons_per_atom": 0.9, "centre_eV": -2.87, "lower_mark_eV": -4.5, "upper_mark_eV": -0.8}, "Ac 5f": {"electrons_per_atom": 0.4, "centre_eV": -2.22, "lower_mark_eV": -4.1, "upper_mark_eV": -0.6}, "Pu 6d": {"electrons_per_atom": 1.6, "centre_eV": -3.75, "lower_mark_eV": -5.0, "upper_mark_eV": -2.1}, "Pu 5f": {"electrons_per_atom": 4.7, "centre_eV": -1.99, "lower_mark_eV": -3.5, "upper_mark_eV": -0.7}, "O 2p": {"electrons_per_atom": 4.6, "centre_eV": -2.44, "lower_mark_eV": -4.4, "upper_mark_eV": -0.6}}, "shares_within_0.3_eV_of_the_valence_band_top_percent": {"O 2p": 69, "Cu 3d": 19, "Pu 5f": 5, "Ac 6d": 1, "Ac 5f": 1, "the rest": 5}, "shares_within_0.3_eV_of_the_conduction_band_bottom_percent": {"Pu 5f": 74, "O 2p": 17, "Cu 3d": 4, "Ac 6d": 1, "the rest": 3}, "shares_of_the_highest_filled_state_percent": {"O 2p": 71, "Cu 3d": 16, "Pu 5f": 3, "Ac 6d": 2, "Ac 5f": 1, "the rest": 7}, "shares_of_the_lowest_empty_state_percent": {"Pu 5f": 61, "O 2p": 20, "Cu 3d": 17, "the rest": 2}}, "structure": {"cell": {"a": 5.642, "b": 8.857, "c": 5.421, "beta": 93.75}, "sites": [["Cu", "2a", 0, 0, 0], ["Ac", "2b", 0, 0.3049, 0.5], ["Pu", "2a", 0, 0.6626, 0], ["O", "4c", 0.1281, 0.8314, 0.2135], ["O", "4c", 0.1461, 0.5182, 0.2315], ["O", "4c", 0.1889, 0.1517, 0.1857]], "relaxed_in": "r²SCAN+U (U = 3 eV on Cu)", "starting_structure": "a calculated one from the Alexandria database"}, "ground_state": {"method": "r²SCAN+U", "program": "our DFT code", "energy_above_hull_meV_per_atom": 40, "magnetic_order": "antiferromagnetic"}, "notes_on_the_results": {"notes": ["The remaining notes are on the crystal's structure and ground state.", "The ground state's moments on plutonium are the spins alone, without the orbital moments that spin–orbit coupling brings. The real moments on plutonium, and their order, may be quite different, or they may vanish.", "The electrons with a U may settle in several states, and this is the lowest that a search found in this cell."]}, "run_times": {"this_property": ["Our DFT code, r²SCAN+U single point with density of states (18 atoms, 108 k-points, 720-point k-mesh for the density of states, spin-polarised): 3.4 min on 16 vCPUs (Intel Xeon)."]}}